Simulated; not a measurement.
{"formula": "AgPdZr2F11", "space_group": "C2/m", "property": "lattice thermal conductivity", "of": {"temperature_K": 300}, "method": {"name": "the phonons' Boltzmann equation by relaxation times, with three-phonon and isotope scattering but none by spins, and wave-like tunnelling between branches, on forces from r²SCAN", "program": "The DFT code and phono3py 4.13, with our own scripts for the force constants", "known_error": "In our tests near 300 K, some in PBEsol, crystals that were too anharmonic for this method or had imaginary modes came out at 0.3 to 4 times the measured value."}, "notes": ["An element's sites are numbered in the order in which the structure lists them.", "The remaining notes are on the crystal's structure and ground state.", "r²SCAN can choose the wrong magnetic order, or give one to a crystal that really has none."], "caution": "Some of these results are doubtful; see the notes after them.", "values": {"conductivity_W_per_m_K": null}, "structure": {"cell": {"a": 9.461, "b": 6.992, "c": 7.842, "beta": 116.26}, "sites": [["Ag", "2a", 0, 0, 0], ["Pd", "2c", 0, 0, 0.5], ["Zr", "4i", 0.4931, 0, 0.7638], ["F", "2d", 0, 0.5, 0.5], ["F", "4g", 0, 0.3361, 0], ["F", "4i", 0.2555, 0, 0.6539], ["F", "4i", 0.2767, 0, 0.1078], ["F", "8j", 0.0171, 0.2151, 0.3081]], "relaxed_in": "r²SCAN", "starting_structure": "a measured one from the Crystallography Open Database"}, "ground_state": {"method": "r²SCAN", "program": "dft", "energy_above_hull_meV_per_atom": 22, "magnetic_order": "antiferromagnetic"}, "notes_on_the_results": {"notes": ["The conductivity isn't settled, since the fitted force constants give imaginary phonons, among them one of 23i cm⁻¹ at Γ, with 100% of its kinetic energy on F (31% on F4 and 26% on F5), so the crystal may be unstable at 0 K in this method, though the error from the fit or the k-points can be as large in a soft mode.", "With the imaginary modes simply left out, phono3py gives 0.87 W/(m K) at 300 K, as a mean over directions, with principal values from 0.65 to 1.1. That is by relaxation times and tunnelling, and without four-phonon scattering. It may be far off, and counts as no value. In our test in DFT, five real crystals with modes of up to 110i cm⁻¹ came out at 0.3 to 1.9 times their measured conductivities.", "The forces are those of the antiferromagnetic state that was calculated, at 0 K. Its spins then have less symmetry than the crystal, so the fit averages the force constants over their domains, and misses the harmonic forces by 0.7%. Heat that the spins carry is left out, and so is their scattering of phonons. That scattering would lower the lattice's part, above all where the spins are disordered. In our test at 300 K, MnF₂, MnO and MnTe, and NiO and Fe₂O₃ with a U, came out at 0.7 to 1.4 times their measured conductivities, but Cr₂O₃ at 3.4 times.", "Its harmonic spectrum, by frozen waves, leaves it unsettled whether any mode is imaginary. The lowest came out at 15i cm⁻¹ at Γ.", "The remaining notes are on the crystal's structure and ground state.", "Without a U, the gap in r²SCAN of a compound with moments on an open d shell can be several times too narrow."]}, "run_times": {"this_property": ["Drawing of randomly displaced supercells: 2 s on 4 vCPUs (AMD EPYC).", "r²SCAN single point, 52 runs (spin-polarised): from 40 s (120 atoms, 3 k-points) to 3.3 min (150 atoms, 6 k-points) on 16 vCPUs (AMD EPYC), summing to 75 min.", "PBEsol+U single point, 2 runs (30 atoms, spin-polarised): 13 s (24 k-points) and 34 s (96 k-points) on 16 vCPUs (AMD EPYC).", "PBEsol+U relaxation (30 atoms, 24 k-points, spin-polarised, 6 steps): 24 s on 16 vCPUs (AMD EPYC).", "PBEsol+U single point with band energies, 2 runs (30 atoms, 96 k-points, spin-polarised): 47 s (bands at 68 k-points) and 72 s (bands at 117 k-points) on 16 vCPUs (AMD EPYC).", "PBEsol+U DFPT permittivity and Born charges with their ground state (30 atoms, 60 k-points, 160-point k-mesh for the field's response in a reduced basis, spin-polarised): 13 min on 32 vCPUs (AMD EPYC).", "phono3py, harmonic phonons, after a fit of force constants to given forces (15 atoms, 490 q-points): 81 s on 16 vCPUs (Intel Xeon).", "phono3py, phonon Boltzmann transport by relaxation times with three-phonon scattering, after a fit of force constants to given forces (15 atoms, 490 q-points): 4.3 min on 16 vCPUs (Intel Xeon).", "Together these used 29 vCPU-hours."]}}